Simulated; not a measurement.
{"subject": "Diffusion of one Pb adatom on bare α-quartz SiO₂(0001), closed by siloxane bridges", "series": ["Adatoms on bare α-quartz SiO₂(0001), closed by siloxane bridges, in which the adatom changes", "Pb adatoms on bare faces of compounds and semiconductors, in which the substrate changes"], "substrate": "The cell has H₁₄O₇₇Si₃₅ and one adatom, in 12.88 × 12.88 Å at 120°, and is 23.4 Å high. The slab was cut from the bulk crystal, with five planes of Si. Its lowest layers are held at the bulk's places, and their cut bonds are capped with OH. Its top was annealed with the learned potential PET-MAD-S 1.6, and r²SCAN+rVV10 then chose among several forms. Its lattice constants are r²SCAN+rVV10's. Its highest filled level lies at its back. The clean slab was relaxed in each semilocal method, also from one random shake, which found nothing lower by over 0.02 eV.", "method": {"r²SCAN+rVV10": "Plane-wave PAW in the DFT code, with a cutoff of 570 eV (the middle of a smooth one), 2 × 2 k-points centred on Γ, Gaussian smearing of 0.01 eV extrapolated to zero, and a dipole correction. Spin is collinear, with a free moment. Each site and saddle is converged to 0.03 eV/Å on DFT's own forces, and each saddle's DFT curvature along its path is negative or nearly zero, unless a doubt says otherwise. Forces had an SCF tolerance of 1e-6 eV an atom, which is looser than the default. Each energy had the default, and the program's search for lower electronic states.", "rev-vdW-DF2": "Converged in the same way in the same cell, with a cutoff of 510 eV. r²SCAN+rVV10's points didn't give its barriers, so it had a search of its own, from those paths.", "PBEsol": "Converged in the same way in the same cell, with a cutoff of 510 eV. r²SCAN+rVV10's points didn't give its barriers, so it had a search of its own, from those paths.", "HSE06+D3(BJ)": "Single points on r²SCAN+rVV10's structures, at 510 eV, with the search for lower electronic states. D3 has its published weights, under which its coefficients can jump along a path, so the barriers are HSE06's without it. Only each route's highest saddle was repeated.", "search": "The learned potential PET-MAD-S v1.6.0 and then PET-OMat-S v1.0.0, corrected to this case's 524 r²SCAN+rVV10 points, proposed the structures. From 18 unlike places it found 22 sites and traced 75 paths between sites. Exchange with the surface's atoms isn't covered. Every energy here is DFT's, but which sites a saddle joins, and the stability of each point in other directions, rest on that corrected potential. Routes that stop at a minimum beneath the surface weren't sought.", "left_out": "The energies have no zero-point or thermal part, and no spin–orbit coupling. The cell is neutral, and the surface has no defects but those named."}, "known_errors": ["Against 87 measured barriers on flat faces, mostly of metals, r²SCAN+rVV10's median error is 26% (0.08 eV), more often too high than too low, which misses our mark of 20%. Between cases that share an adatom or a substrate and differ by over 0.1 eV, it has the right order in 169 of 186 pairs, with a mean error of 47% of the mean difference. The measurements have errors too, and those of different laboratories sometimes differ severalfold. Only 9 of them aren't on metals (Ge(001), Si(001), TiO2(110), graphene), and there the median error is 31% (0.09 eV), or 26% in PBEsol.", "Against 26 measured adsorption energies of metal atoms, nearly all on metals, r²SCAN+rVV10's median error is 26% (0.53 eV; always guessing the measured median gives 15%), and it binds too strongly in 21. That misses our mark of 10%.", "A harder search from other starts, begun on another potential, was made for 19 random cases of this sort (4 slower ones, on the less symmetric faces above all, had not ended, and may do worse). It changed 1 of 18 barriers by over 0.03 eV (+0.12 eV), and 3 more had a value in only one of the searches. Rearranged structures are only met by chance, and it met one over 0.1 eV below the usual search's lowest in 4 of those cases. In one its lowest site was 0.1 eV (3%) lower.", "Thicker or wider slabs of this sort weren't tried with an adatom."], "meanings": "An adsorption energy is from the clean slab and the free atom, and is negative where the atom binds. A barrier for hopping is the highest saddle on the lowest route that was found from the adatom's lowest site to a copy of it, less that site's energy. A structure counts as rearranged, and not as a site, if an atom of the slab has left its place, or if the adatom lies over 2 Å below where it would touch the slab from above (by covalent radii).", "doubts": ["Some of these results are doubtful; see the notes after them."], "energies_eV": {"adsorption energy": {"r²SCAN+rVV10": -0.385, "rev-vdW-DF2": -0.328, "PBEsol": -0.214, "HSE06+D3(BJ)": -0.477}}, "not_found": ["r²SCAN+rVV10 has no barrier for hopping in the easiest direction, as it didn't converge on the starting site.", "rev-vdW-DF2 has no barrier for hopping in the easiest direction, as its search ended with no route whose site and highest saddle it had both matched to converged ones.", "PBEsol has no barrier for hopping in the easiest direction, as its search ended with no route whose site and highest saddle it had both matched to converged ones."], "agreement_between_methods": ["The adsorption energy spans 0.263 eV among these 4 methods, or 75% of their mean size.", "They agree on the sign of each energy that more than one of them gives."], "sites_and_saddles_in_r²SCAN+rVV10": {"lowest site": {"nearest_neighbours_A": "1 O at 2.76, 1 O at 3.80, 1 Si at 3.80, 1 Si at 3.81", "height_over_the_clean_slab's_outermost_atom_A": 2.67, "most_displaced_atom_of_the_slab": "Si, by 0.02 Å", "adatom's_Bader_charge_e": 0.04, "adatom's_Hirshfeld_moment_muB": 1.81, "cell's_moment_muB": 2.0, "highest_filled_and_lowest_empty_level_at_the_sampled_k_points_from_the_vacuum_eV": {"r²SCAN+rVV10": [-3.96, -2.93], "HSE06+D3(BJ)": [-4.14, -2.63]}, "atoms_around_the_adatom_A": "Pb 0.00 0.00 0.00; O 0.13 -0.70 -2.67; O -2.48 -0.81 -2.76; Si 1.60 -0.99 -3.30; Si -1.14 -1.47 -3.32; O 1.19 2.38 -2.76; O 2.62 0.17 -2.90; O -1.97 1.76 -2.91"}, "other site 1": {"energy_over_the_lowest_site_eV": 0.027, "nearest_neighbours_A": "1 O at 2.82, 1 O at 3.73, 1 O at 3.75, 2 Si at 3.81", "height_over_the_clean_slab's_outermost_atom_A": 2.66, "most_displaced_atom_of_the_slab": "O, by 0.02 Å", "adatom's_Bader_charge_e": 0.05, "adatom's_Hirshfeld_moment_muB": 1.8, "cell's_moment_muB": 2.0, "highest_filled_and_lowest_empty_level_at_the_sampled_k_points_from_the_vacuum_eV": {"r²SCAN+rVV10": [-3.97, -3.0]}, "atoms_around_the_adatom_A": "Pb 0.00 0.00 0.00; O 0.54 0.48 -2.72; O -1.44 2.18 -2.66; O -0.52 -2.59 -2.67; Si 0.01 1.91 -3.29; Si 1.90 -0.18 -3.30; O 1.97 -1.72 -2.89; O -2.63 -0.13 -2.89; O 3.16 0.59 -2.66"}}, "in_the_other_searches": {"rev-vdW-DF2": {"lowest site": {"nearest_neighbours_A": "1 O at 2.82, 1 O at 3.84, 1 O at 3.85, 1 Si at 3.86, 1 Si at 3.87", "size_of_the_adatom's_moment_muB": 1.8}}, "PBEsol": {"lowest site": {"nearest_neighbours_A": "1 O at 2.74, 2 Si at 3.79", "size_of_the_adatom's_moment_muB": 1.8}}}, "clean_surface": {"band_edges_on_a_Γ_centred_3x3_mesh_from_the_vacuum_eV": {"r²SCAN+rVV10": [-8.75, -2.25], "HSE06+D3(BJ)": [-9.68, -1.99]}, "the_same_at_the_k_points_of_the_adatom's_runs,_which_can_miss_the_edges": {"r²SCAN+rVV10": [-8.75, -2.25], "HSE06+D3(BJ)": [-9.68, -1.99]}}, "free_atom": {"moment_muB": {"r²SCAN+rVV10": 2.0, "rev-vdW-DF2": 2.0, "PBEsol": 2.0, "HSE06+D3(BJ)": 2.0}, "has_fractional_occupations_in": ["rev-vdW-DF2", "PBEsol"]}, "notes_on_the_results": {"doubts": ["The search in r²SCAN+rVV10 ended with a site or path that DFT hadn't converged and that might change a barrier.", "The search in rev-vdW-DF2 stopped at its limit of paths or time, with rival routes untraced, so a barrier may be too high."]}, "run_times": ["r²SCAN+rVV10 relaxation of a clean slab (126 atoms): 133 s on 16 vCPUs (AMD EPYC).", "search for sites and paths on the learned potential PET-MAD-S v1.6.0 (127 atoms): 4,240 s on 16 vCPUs (AMD EPYC).", "r²SCAN+rVV10 single points that steer the search in the DFT code, 28 runs (127 atoms): 159 to 1,167 s each on 16 vCPUs (AMD EPYC, AMD EPYC 9755, Intel Xeon, Intel Xeon 6975P-C).", "search for sites and paths on the learned potential PET-OMat-S v1.0.0, corrected to the DFT points so far, 17 runs (127 atoms): 2,970 to 11,402 s each on 16 vCPUs (AMD EPYC, Intel Xeon).", "r²SCAN+rVV10 points that settle a minimum, and its search for lower states, in the DFT code (127 atoms): 2,228 s on 16 vCPUs (Intel Xeon).", "r²SCAN+rVV10 points that settle a saddle, and its search for lower states, in the DFT code, 6 runs (127 atoms): 321 to 12,986 s each on 16 vCPUs (AMD EPYC, Intel Xeon).", "r²SCAN+rVV10 single points that steer the search in the DFT code, 15 runs (127 atoms): 14 to 27 s each on one H100.", "r²SCAN+rVV10 points that settle a minimum, and its search for lower states, in the DFT code, 9 runs (127 atoms): 58 to 133 s each on one H100.", "r²SCAN+rVV10 points that settle a saddle, and its search for lower states, in the DFT code, 33 runs (127 atoms): 37 to 289 s each on one H100.", "r²SCAN+rVV10 single point of a clean slab, with the search for lower states, in the DFT code (126 atoms): 94 s on 16 vCPUs (AMD EPYC).", "r²SCAN+rVV10 states of a free atom in the DFT code (1 atoms): 298 s on 8 vCPUs (AMD EPYC).", "r²SCAN+rVV10 single point of a clean slab, for its band edges, in the DFT code (126 atoms): 9 s on one H200.", "rev-vdW-DF2 relaxation of a clean slab, 2 runs (126 atoms): 51 to 111 s each on 16 vCPUs (AMD EPYC).", "rev-vdW-DF2 single point of a clean slab, with the search for lower states, in the DFT code (126 atoms): 117 s on 16 vCPUs (AMD EPYC).", "rev-vdW-DF2 states of a free atom in the DFT code (1 atoms): 73 s on 8 vCPUs (AMD EPYC).", "rev-vdW-DF2 points that settle a minimum, and its search for lower states, in the DFT code, 4 runs (127 atoms): 53 to 154 s each on one H100.", "rev-vdW-DF2 single points that steer the search in the DFT code, 28 runs (127 atoms): 13 to 45 s each on one H100.", "rev-vdW-DF2 points that settle a saddle, and its search for lower states, in the DFT code, 11 runs (127 atoms): 41 to 260 s each on one H100.", "PBEsol relaxation of a clean slab, 2 runs (126 atoms): 35 to 86 s each on 16 vCPUs (AMD EPYC).", "PBEsol single point of a clean slab, with the search for lower states, in the DFT code (126 atoms): 106 s on 16 vCPUs (AMD EPYC).", "PBEsol states of a free atom in the DFT code (1 atoms): 90 s on 8 vCPUs (AMD EPYC).", "PBEsol points that settle a minimum, and its search for lower states, in the DFT code, 2 runs (127 atoms): 41 to 138 s each on one H100.", "PBEsol single points that steer the search in the DFT code, 20 runs (127 atoms): 15 to 33 s each on one H100.", "PBEsol points that settle a saddle, and its search for lower states, in the DFT code, 4 runs (127 atoms): 118 to 236 s each on one H100.", "HSE06+D3(BJ) single point of a clean slab, with the search for lower states, in the DFT code (126 atoms): 33 s on one H200.", "HSE06+D3(BJ) states of a free atom in the DFT code (1 atoms): 177 s on 8 vCPUs (AMD EPYC).", "HSE06+D3(BJ) single point of a clean slab, for its band edges, in the DFT code (126 atoms): 13 s on one H100.", "HSE06+D3(BJ) single points, with the search for lower states, in the DFT code (127 atoms): 79 s on one H100."]}